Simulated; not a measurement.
{"formula": "Ta3Te2", "space_group": "I4/mmm", "property": "one free layer's structure and bands, and the energy to peel it off the crystal", "method": {"name": "r²SCAN+rVV10", "program": "dft", "known_error": "In our tests its exfoliation energies lay within the wide scatter of measurements for three crystals and 35% under the one measurement for a fourth, and of gapless layers only graphene has been compared, whose work function it put 0.3 eV too low."}, "notes": ["The layer's values leave out spin–orbit coupling.", "The shortest contact between the crystal's layers is Te–Te.", "The layer was relaxed with about 14 Å of vacuum between its images, keeping its symmetry, and wasn't tested for distortions or unstable vibrations. Its cell is converged to about 0.3% by its stress, with any steps made between relaxations in fixed cells.", "The space group and the ground state are the bulk crystal's, as are the sizes of the errors in the later notes, though their warnings about the method hold for the layer too."], "values": {"exfoliation_energy_meV_per_Å2": 30.3, "exfoliation_energy_meV_per_atom": 73, "layer_band_gap_eV": 0.0, "layer_states_at_fermi_level_per_eV_per_atom": 0.43, "layer_work_function_eV": 3.78, "layer_magnetic_order": "none", "layer_thickness_between_outermost_nuclei_Å": 6.01, "layer_strain_when_freed_percent": 0.0, "layer_spacing_in_the_crystal_Å": 9.25, "shortest_contact_between_layers_Å": 4.07}, "structure": {"free_layer": {"layer_group_in_its_standard_setting": "p4/mmm", "cell": {"a": 3.475, "b": 3.475, "gamma": 90.0}, "columns": ["element", "x", "y", "height_Å"], "atoms": [["Ta", 0.5, 0.5, -1.478], ["Ta", 0.0, 0.0, 0.0], ["Ta", 0.5, 0.5, 1.478], ["Te", 0.0, 0.0, -3.004], ["Te", 0.0, 0.0, 3.004]], "relaxed_in": "r²SCAN+rVV10"}, "bulk_crystal": {"cell": {"a": 3.475, "c": 18.498}, "sites": [["Ta", "2a", 0, 0, 0], ["Ta", "4e", 0, 0, 0.4196], ["Te", "4e", 0, 0, 0.1625]], "relaxed_in": "r²SCAN+rVV10", "starting_structure": "a calculated one from the Alexandria database"}}, "ground_state": {"method": "r²SCAN+rVV10", "program": "dft", "energy_above_hull_meV_per_atom": 16, "magnetic_order": "none"}, "run_times": {"this_property": ["r²SCAN+rVV10 single point, 5 runs (5 atoms): from 7 s (256 k-points, cell with vacuum) to 27 s (2,048 k-points) on 4 vCPUs (AMD EPYC), summing to 84 s.", "r²SCAN+rVV10 single point (5 atoms, 2,048 k-points): 26 s on 16 vCPUs (AMD EPYC).", "r²SCAN+rVV10 relaxation in a fixed cell, 2 runs (5 atoms, 256 k-points, cell with vacuum): 8 s (5 steps) and 8 s (4 steps) on 16 vCPUs (AMD EPYC).", "r²SCAN+rVV10 single point with band energies (5 atoms, 256 k-points, bands at 120 k-points, cell with vacuum): 11 s on 16 vCPUs (AMD EPYC).", "Together these used 20 vCPU-minutes."]}}